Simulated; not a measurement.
{"formula": "SrPdSi3", "space_group": "I4mm", "property": "relaxed structure and formation energy", "method": {"name": "r²SCAN", "program": "dft", "known_error": "On alloys and other crystals with few anions or none in our tests, it missed measured formation enthalpies by 0.05 eV per atom and volumes by 1.5% on average."}, "notes": ["A learned potential took the relaxation's first steps, and DFT finished it. No distortion of lower symmetry was looked for, except any that an order of spins or orbitals brings, so the crystal may be unstable against one.", "The hull is built from a list of measured and predicted phases of these elements, in the same method. Most of those were relaxed by a learned potential and then loosely by DFT, which in a few left the potential's cell as it was.", "In our tests the cohesive energies of 22 transition metals missed by 0.4 eV per atom on average, and a compound carries its elements' errors in proportion.", "The states at the Fermi level are averaged over about 0.1 eV.", "A label such as Si1 counts that element's sites, in the structure's order.", "Our list of phases has no other structure of this formula, so none was compared."], "structure": {"cell": {"a": 4.309, "c": 10.02}, "sites": [["Sr", "2a", 0, 0, 0], ["Pd", "2a", 0, 0, 0.3585], ["Si", "2a", 0, 0, 0.6075], ["Si", "4b", 0, 0.5, 0.2437]], "relaxed_in": "r²SCAN", "before_relaxation": {"source": "a calculated one from the Materials Cloud three-dimensional crystals database, as copied in the data set Massive Atomic Diversity", "space_group": "I4mm", "cell": {"a": 4.274, "c": 9.944}, "sites": [["Sr", "2a", 0, 0, 0], ["Pd", "2a", 0, 0, 0.3583], ["Si", "2a", 0, 0, 0.6043], ["Si", "4b", 0, 0.5, 0.2431]]}}, "values": {"formation_energy_eV_per_atom": -0.53, "energy_above_hull_meV_per_atom": 8, "cohesive_energy_eV_per_atom": 4.51, "band_gap_eV": 0.0, "states_at_fermi_level_per_eV_per_atom": 0.31, "unenhanced_sommerfeld_coefficient_mJ_per_K2_per_mol_of_atoms": 0.74, "density_g_per_cm3": 4.97, "volume_Å3_per_atom": 18.61, "magnetic_order": "none", "dimensions_of_bonding": 3, "is_polar": true, "nearest_neighbours_Å": {"Pd–Si": 2.44, "Sr–Si": 3.23}, "neighbours": {"Sr": "12 Si (4 at 3.23, 4 at 3.26 and 4 at 3.35 Å) and 4 Pd at 3.36 Å [1 more Si at 3.93 Å]", "Pd": "5 Si (4 at 2.44 and 1 at 2.50 Å) and 4 Sr at 3.36 Å", "Si1": "1 Pd at 2.50 Å, 4 Si at 2.55 Å and 4 Sr at 3.23 Å", "Si2": "2 Pd at 2.44 Å, 2 Si at 2.55 Å and 4 Sr (2 at 3.26 and 2 at 3.35 Å) [4 more Si at 3.05 Å]"}, "lowest_mixture_of_other_formulas": [{"formula": "Sr2Pd3Si5", "space_group": "Ibam", "share_of_atoms": 0.5, "formation_energy_eV_per_atom": -0.656, "structure_is_from": "Alexandria"}, {"formula": "Sr2PdSi3", "space_group": "Fmmm", "share_of_atoms": 0.3, "formation_energy_eV_per_atom": -0.701, "structure_is_from": "Alexandria"}, {"formula": "Si", "share_of_atoms": 0.2}], "energy_above_that_mixture_meV_per_atom": 8}, "notes_on_the_results": {"notes": ["The formation energy is relative to fcc Sr (ferromagnetic in r²SCAN, unlike the real metal; the moments lower it by about 8 meV per atom), fcc Pd (ferromagnetic in r²SCAN, unlike the real metal; the moments lower it by about 10 meV per atom) and diamond Si.", "The relaxed crystal is itself among the listed phases, one built by analogy with a form of SrNiSi₃.", "No moments survive from a start with parallel spins."]}, "run_times": {"relaxation_and_ground_state": ["r²SCAN single point, 4 runs (5 atoms): from 2 s (400 k-points, light settings) to 7 s (400 k-points, spin-polarised, light settings) on 4 vCPUs (AMD EPYC), summing to 20 s.", "r²SCAN relaxation (5 atoms, 400 k-points, 4 steps): 10 s on 4 vCPUs (AMD EPYC).", "r²SCAN single point with band energies (5 atoms, 512 k-points, bands at 199 k-points): 9 s on 4 vCPUs (AMD EPYC).", "Together these used 2.6 vCPU-minutes."]}}